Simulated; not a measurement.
{"fragment": "cyclo[C(CH2CH3)(SiH2)CHCHCHCH]", "formula": "SiC7H11", "face": "IrSi(011)", "about": "Part of a network of reactions for the thermal atomic layer deposition of IrSi on itself. The slab was cut from the crystal at rev-vdW-DF2's lattice (a = 5.556, b = 3.295, c = 6.265 Å), and is 7.4 Å thick, with its lowest 50% of atoms held and Si outermost. In rev-vdW-DF2 it had the lowest surface energy, by only 1 to 3%, of 38 endings of 9 low-index faces that aren't polar, each in its smallest cell, at chemical potentials midway between those of the film's equilibria with its two neighbouring solids. In rev-vdW-DF2's tests of this slab with Cl, CO and an adatom, a finer k-mesh than the energies' moved an energy of adsorption by up to 0.03 eV (1.6%), and more held layers by 0.07 eV (4.1%), where the percentages are of those energies' mean size.", "method": "Plane-wave PAW DFT. rev-vdW-DF2 made the structures and vibrations, from starts that learned potentials proposed, and r²SCAN+rVV10, optB88-vdW and RPBE are single points on those structures. optB88-vdW is close kin to rev-vdW-DF2, so their agreement shows little, and RPBE has no dispersion, so it binds large fragments too weakly. A star marks what is adsorbed. Each fragment is alone in its cell on a clean face, where a film that grows is crowded and rough. Energies are electronic, with no zero-point energy unless they say so. The slab is Ir48Si48, with its lowest 48 atoms held, in a cell of 1.57 nm² by 25 Å, with a dipole correction. Its k-mesh is 2×2 shifted for structures and 2×2 shifted for energies, which are extrapolated from a Gaussian smearing of 0.2 eV. Each energy had a search for lower electronic states. rev-vdW-DF2's also tested for a magnet, and the other methods have spin only where it found one. Free molecules and solids were relaxed in rev-vdW-DF2 too, in cells and meshes of their own, and each method has one cutoff for them and the slab. Atoms count as bonded within 1.22 times the sum of their covalent radii plus 0.1 Å, and hollows of different stacking aren't told apart. Wavenumbers are with the slab held still, so by the reduced mass the stretch of a bond to one of its atoms is too low, by up to about half where that atom is much the lighter.", "search": "The learned potential PET-MAD relaxed 112 starts, which were made by docking it at random sites. It then tried 96 changes to the lowest. Another learned potential relaxed 144 more starts. DFT relaxed 5 of the proposed structures.", "known_errors": ["Against 9 binding energies of H, O and small molecules on Ru, Rh and Ir, derived from measurements, the mean absolute error was 0.33 eV (29% of the mean size) in rev-vdW-DF2, 0.49 (43%) in r²SCAN+rVV10, 0.33 (29%) in optB88-vdW and 0.29 (25%) in RPBE. In rev-vdW-DF2, all of them were too strong. RPBE's error is mostly that of NH₃ and two alkanes, which it binds too weakly or not at all. In rev-vdW-DF2, 7 differences between them of over 0.2 eV (0.61 on average) were 25% off, and 100% had the right sign. So rev-vdW-DF2 missed our pass mark (0.2 eV and 25%, with differences under 50% off and 85% right in sign). Trends between faces are barely tested. No measured case had a halogen, a precursor or a large ligand, or was on Mo or a compound.", "A random 75 early fragments were searched again, about three times as hard and from another seed. In rev-vdW-DF2 that found a state over 0.1 eV lower (3% of a mean formation energy) in 6 of them, by at most 0.8 eV. The larger ones among them had had about 50 to 65 starts on PET-MAD, where later ones have 112."], "first_starts_that_became_something_else_on_PET-MAD": {"[CH3][CH2][C]12[CH][CH][CH][CH]1[SiH2]2*": 17, "cyclo[C(CH2CH3)(SiH)CHCHCHCH]* + H*": 13, "[CH3][CH2][C]12[CH][CH][CH][CH]1[SiH]2* + H*": 5, "cyclo[C(CH2CH3)(SiH2)CHCCHCH]* + H*": 3, "others": 8}, "formation_energy_eV": {"reaction": "7 CH4(g) + SiH4(g) → cyclo[C(CH2CH3)(SiH2)CHCHCHCH]* + 10.5 H2(g)", "rev-vdW-DF2": 4.35, "r²SCAN+rVV10": 4.82, "optB88-vdW": 4.6, "RPBE": 7.11, "range": "2.76 eV, 53% of their mean size (0.47 eV without RPBE)", "signs": "agree"}, "in_rev-vdW-DF2": {"bonded": "Si to 2 Ir; H to 1 Ir; C to 1 Si (×2); C to 1 Ir", "bonds_to_the_slab_Å": {"Si9–Ir(s)": [2.36, 2.58], "H11–Ir(s)": [1.85], "C12–Si(s)": [1.93], "C16–Ir(s)": [2.4], "C18–Si(s)": [1.94]}, "own_bonds_Å": {"C1–C5": 1.53, "C5–C8": 1.54, "C8–Si9": 1.93, "Si9–H10": 1.5, "Si9–H11": 1.68, "C8–C12": 1.56, "C12–C14": 1.51, "C14–C16": 1.39, "C8–C18": 1.59, "C16–C18": 1.52}, "bader_charge_e": -0.66, "bader_charges_e": {"C1": 0.03, "C5": 0.06, "C8": -0.58, "Si9": 2.2, "C12": -0.59, "C14": -0.09, "C16": -0.09, "C18": -0.6}, "work_function_eV": {"clean": 4.95, "with_it": 4.39}, "d_band_centre_of_the_bonded_atoms_when_clean_eV": -2.12, "largest_move_of_a_slab_atom_Å": 0.27, "poses_and_their_eV_above_it_on_the_structures_mesh": [["Si to 2 Ir; H to 1 Ir; C to 1 Si (×2); C to 1 Ir", 0.0], ["Si to 2 Ir; C to 1 Si (×2); C to 1 Ir (×2)", 0.05], ["Si to 2 Ir; H to 1 Ir; C to 1 Si (×2); C to 1 Ir", 0.05], ["Si to 2 Ir and 1 Si; H to 1 Ir; C to 1 Si (×2); C to 1 Ir", 0.21], ["Si to 2 Ir and 1 Si; H to 1 Ir; C to 1 Si (×2); C to 1 Ir", 0.25]], "structure_Å": "C1 0.00 0.00 4.37; H2 -0.05 0.15 5.46; H3 -0.64 0.77 3.91; H4 -0.44 -0.98 4.15; C5 1.44 0.11 3.87; H6 1.83 1.12 4.09; H7 2.09 -0.60 4.43; C8 1.61 -0.16 2.37; Si9 0.60 1.03 1.24; H10 0.91 2.41 1.77; H11 -1.06 0.82 1.39; C12 1.34 -1.65 1.99; H13 0.69 -2.18 2.71; C14 2.69 -2.27 1.79; H15 2.88 -3.34 1.83; C16 3.68 -1.29 1.69; H17 4.75 -1.51 1.74; C18 3.12 0.09 1.95; H19 3.67 0.65 2.72; Ir(s) 1.16 0.35 -0.95; Ir(s) -1.41 1.42 -0.33; Si(s) 0.85 -1.88 0.14; Ir(s) 3.19 -1.66 -0.63; Si(s) 3.38 0.74 0.15"}, "run_times": ["a search for a fragment's poses with the learned potential PET-MAD (115 atoms): 733 s on 16 vCPUs (AMD EPYC).", "relaxations with a learned potential, and not DFT (115 atoms): 34 s on one shared H100.", "rev-vdW-DF2 relaxation of a slab, 6 runs (96 to 115 atoms): 55 to 259 s each on 16 vCPUs (AMD EPYC, Intel Xeon).", "rev-vdW-DF2 single point on a slab, with a search for lower electronic states, 4 runs (96 to 115 atoms): 29 to 427 s each on 16 vCPUs (AMD EPYC, Intel Xeon).", "r²SCAN+rVV10 single point on a slab, with a search for lower electronic states, 2 runs (96 to 115 atoms): 116 to 324 s each on 16 vCPUs (AMD EPYC, Intel Xeon).", "optB88-vdW single point on a slab, with a search for lower electronic states, 2 runs (96 to 115 atoms): 31 to 117 s each on 16 vCPUs (AMD EPYC, Intel Xeon).", "RPBE single point on a slab, with a search for lower electronic states, 2 runs (96 to 115 atoms): 21 to 31 s each on 16 vCPUs (AMD EPYC).", "rev-vdW-DF2 force constants of an adsorbate by finite differences in the DFT code, 4 runs (115 atoms): 561 to 987 s each on 16 vCPUs (AMD EPYC, Intel Xeon)."]}